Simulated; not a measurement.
{"formula": "Sc2ZrC2", "space_group": "R-3m", "property": "optical response and colour of a metal", "method": {"name": "r²SCAN", "program": "dft", "known_error": "In our tests on 21 metals, its reflectance near 633 nm missed the measured one by 4 percentage points in the median, but by 19 to 28 in copper, TiN and AuAl₂, and in an earlier test by 38 in VN."}, "notes": ["The spectrum is that of independent particles, without local fields or spin–orbit coupling. The free electrons' damping isn't calculated, but taken as 0.1 eV. The transitions between bands are smeared by 0.1 eV, and their lifetimes, which would smooth peaks and dips, are left out.", "A reflectance is a flat surface's at normal incidence, and the colour is that of its mirror reflection in daylight. They and ε are means over polarisations. The film is free-standing and has that mean ε, and the sunlight is AM1.5G. The sphere is far smaller than the wavelength, and a value for a range is a mean over photon energy. The dip is the lowest clear local minimum from 390 to 750 nm, and its place is only rough.", "The lowest plasmon is taken as the first energy at which ε₁ rises through zero with an ε₂ under 2, or under 5 if that zero is sharp. The strongest peak of energy loss can lie far higher. Over 8 eV ε₁ often grazes zero, so the plasmon can be many eV wide, and another zero could have counted. Its energy hasn't been tested against measurement."], "structure": {"cell": {"a": 3.331, "c": 25.391}, "sites": [["Sc", "6c", 0, 0, 0.2324], ["Zr", "3a", 0, 0, 0], ["C", "6c", 0, 0, 0.3887]], "relaxed_in": "r²SCAN", "starting_structure": "a calculated one, made by putting other elements into a structure from the Materials Project or the Crystallography Open Database and relaxing it with the learned potential PET-OMat"}, "values": {"unscreened_plasma_energy_of_free_electrons_eV": 3.35, "least_unscreened_plasma_energy_over_polarisations_eV": 1.27, "polarisation_of_plasmon_and_onset": "across c", "lowest_plasmon_eV": 8.55, "interband_onset_eV": null, "reflectance_percent": {"450 nm": 38, "550 nm": 34, "633 nm": 36, "650 nm": 37}, "permittivity_at_633_nm": {"ε1": 5.3, "ε2": 7.6}, "dip_in_reflectance": {"wavelength_nm": 580, "reflectance_percent": 33}, "interband_ε2": {"0.5 eV": 24, "0.75 eV": 15, "1 eV": 14, "1.25 eV": 12, "1.5 eV": 9.7, "2 eV": 7.3, "3 eV": 9.2, "5 eV": 7.0}, "colour_CIELAB": {"L*": 66, "a*": 0, "b*": -3, "C*": 3}, "sunlight_absorbed_by_an_opaque_piece_percent": 57, "daylight_through_a_10_nm_film_percent": 41, "width_of_hyperbolic_range_eV": 0.26, "absorption_of_a_small_sphere_in_water_um2_per_um3": {"400 to 700 nm": 17, "700 to 1350 nm": 9.5}, "mean_interband_ε2_from_800_to_2500_nm": 14}, "ground_state": {"method": "r²SCAN", "program": "dft", "energy_above_hull_meV_per_atom": 8, "magnetic_order": "none"}, "notes_on_the_results": {"notes": ["The free electrons' plasma energy is 3.35 eV (4.0 across c and 1.3 along c). The plasmon is given for light polarised across c, where the crystal conducts best. That polarisation's ε₁ first rises through zero at 1.79 eV, but with an ε₂ of 8.6 that is too damped to count as a plasmon. The lowest zero that is sharp, or has little loss, is the plasmon at 8.55 eV.", "Up to 8 eV, the mean ε₂ of the transitions between bands has local peaks of 12 at 2.6 eV, 9.0 at 4.6 eV and 7.9 at 6.0 eV. For light polarised across c, the ε₂ of the transitions between bands is already over 1 at 0.3 eV, the lowest energy that is looked at, so no onset is given. A clear window, in which it stays under 1 just above the plasmon, is looked for only where the plasmon lies under 5 eV.", "At 633 nm, depending on the polarisation, it reflects 36% across c and 38% along c, a contrast of 2 points.", "Between 0.5 and 5 eV, a small sphere of it in water absorbs with its most prominent peak at 3.72 eV, where its cross-section for each volume is 33 μm² per μm³ and ε is 1.2 + 5.4i for the polarisation that absorbs most. By 5 eV that cross-section has risen further, to 53. The sphere's plasmon needs ε₁ near −3.5 and a small ε₂.", "From 0.47 eV to 0.73 eV the crystal is hyperbolic: ε₁ is negative for one polarisation and positive for another, and in both larger in size than ε₂. The loss matters least at 0.60 eV, where ε is −37 + 28i across c and 16 + 14i along c. Its lower end is set by the positive ε₁, and just beyond it ε is 14 + 14i along c. Its upper end is set by the positive ε₁, and just beyond it ε is 15 + 16i along c."]}, "run_times": {"this_property": ["r²SCAN single point with independent-particle optics (5 atoms, 784 k-points, 62 bands, k·p interpolation between the k-points): 34 s on 4 vCPUs (AMD EPYC)."]}}